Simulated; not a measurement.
{"formula": "LiZrRuSb", "space_group": "F-43m", "property": "band gap", "method": {"name": "HSE06, without phonons or spin–orbit coupling, but for the values that name the coupling", "program": "dft", "known_error": "In our tests on 13 compounds of Ru, Rh or Os without moments, to which it gave under 2.3 eV, HSE06's gap was always wider than the measured one, by 0.35 eV on average."}, "notes": ["The change that spin–orbit coupling makes to the gap is from HSE06 made self-consistent with it."], "structure": {"cell": {"a": 6.421}, "sites": [["Li", "4a", 0, 0, 0], ["Zr", "4c", 0.25, 0.25, 0.25], ["Ru", "4b", 0.5, 0.5, 0.5], ["Sb", "4d", 0.75, 0.75, 0.75]], "relaxed_in": "r²SCAN", "starting_structure": "a calculated one from the Open Quantum Materials Database"}, "values": {"band_gap_eV": 1.9, "gap_type": "indirect", "valence_top_at": "L", "conduction_bottom_at": "X", "least_direct_gap_eV": 2.4, "least_direct_gap_at": "L", "band_gap_with_spin_orbit_eV": 1.89, "least_direct_gap_with_spin_orbit_eV": 2.39}, "ground_state": {"method": "r²SCAN", "program": "dft", "energy_above_hull_meV_per_atom": 28, "band_gap_eV": 1.48, "band_gap_with_spin_orbit_eV": 1.46, "magnetic_order": "none"}, "run_times": {"this_property": ["HSE06 single point with band energies (4 atoms, 6×6×6 k-mesh, bands at 3 k-points): 15 s on 16 vCPUs (Intel Xeon).", "HSE06 single point (4 atoms, 4×4×4 k-mesh): 6 s on 16 vCPUs (Intel Xeon).", "HSE06+SOC single point (4 atoms, 4×4×4 k-mesh): 18 s on 16 vCPUs (Intel Xeon).", "Together these used 10 vCPU-minutes."]}}